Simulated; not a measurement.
{"formula": "MgTcBr6", "space_group": "P-31m", "property": "magnetic ordering temperature, exchange couplings and magnons", "method": {"name": "r²SCAN+rVV10 fit to collinear orders' energies, with a classical Monte Carlo", "program": "The DFT code and UppASD 6.0.2", "known_error": "On insulators in our tests, it came within a quarter of the measured ordering temperature for 8 of 17, and was mostly too high."}, "notes": ["These values belong to the calculated collinear order, which may well not be the real one, and another order would have others.", "The couplings are from the energies of collinear orders, with the relaxed crystal held. 14 runs were made, in cells of up to 32 atoms. The k-meshes have 12 to 24 points.", "The model leaves out anisotropy, which can hold a collinear order against a small gain.", "The Curie–Weiss temperature is much rougher than an ordering temperature, and can have the wrong sign where couplings compete.", "A coupling's neighbours are the number of such pairs that an atom of its first site has, on average.", "With the same couplings, quantum spins S would have mean-field and Curie–Weiss temperatures (S + 1)/S times as large as these classical ones.", "The remaining notes are on the crystal's structure and ground state.", "Without a U, the gap in r²SCAN+rVV10 of a compound with moments on an open d shell can be several times too narrow.", "r²SCAN+rVV10 can choose the wrong magnetic order, or give one to a crystal that really has none."], "caution": "Some of these results are doubtful; see the notes after them.", "structure": {"cell": {"a": 6.512, "c": 6.392}, "sites": [["Mg", "1a", 0, 0, 0], ["Tc", "1b", 0, 0, 0.5], ["Br", "6k", 0.3122, 0, 0.2658]], "relaxed_in": "r²SCAN+rVV10", "starting_structure": "a calculated one from the Alexandria database"}, "values": {"neel_temperature_K": null, "mean_field_temperature_K": null, "curie_weiss_temperature_K": -69, "model_keeps_the_order": false, "magnon_bandwidth_meV": null, "mean_spins_with_what_they_induce_μB": {"Tc": 3.0}, "chief_couplings": [{"pair": "Tc–Tc", "distance_Å": 6.39, "neighbours": 2, "spins": "opposed", "J_meV": -6.26}, {"pair": "Tc–Tc", "distance_Å": 6.51, "neighbours": 6, "spins": "67% opposed", "J_meV": -0.77}, {"pair": "Tc–Tc", "distance_Å": 9.12, "neighbours": 6, "spins": "33% opposed", "J_meV": -0.11}]}, "ground_state": {"method": "r²SCAN+rVV10", "program": "dft", "energy_above_hull_meV_per_atom": 25, "magnetic_order": "antiferromagnetic"}, "notes_on_the_results": {"notes": ["They are fitted to E = −Σ J e·e over pairs of unit vectors, so a positive J favours parallel spins. There are 4 couplings, out to 9.1 Å, which take in those of longer bonds. Of the couplings, 1 is too small to tell from none, and taken as none. The fit misses the energies by 0.10 meV per spin, where those energies span 16 meV per spin.", "All of one atom's couplings add up to: Tc +13.8 meV. In such a sum each counts as positive where it favours this order. In the model, parallel spins lie 16 meV per spin above this order, with the structure held.", "Cooled in UppASD, the model ends in a spiral or canted state, 0.33 meV per spin below this order. That gain is 4.6% of the cooled state's energy. In that state the Tc–Tc pairs at 6.51 Å that are parallel in this order have a mean cosine of −0.50, and the Tc–Tc pairs at 6.51 Å that are opposed in this order have a mean cosine of −0.50.", "In a classical Monte Carlo (UppASD) the cooled state orders at 22 K, against 56 K in mean field. Since that state isn't the collinear order that was calculated, neither of its temperatures is given as a value.", "The remaining notes are on the crystal's structure and ground state.", "The crystal's relaxation began in space group C2/m with 8 atoms in the primitive cell, and ended within 0.03 Å of the higher symmetry of space group P-31m."]}, "run_times": {"this_property": ["r²SCAN+rVV10 single point, 14 runs (spin-polarised): from 4 s (16 atoms, 18 k-points) to 36 s (32 atoms, 12 k-points) on 16 vCPUs, summing to 3.4 min.", "UppASD, classical Heisenberg Monte Carlo temperature scan with the model's ground state (2 spins and 14 couplings per cell, supercells of some thousands of spins): 2.0 min on 16 vCPUs (AMD EPYC).", "Together these used 87 vCPU-minutes."]}}